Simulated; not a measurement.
{"series": "Core levels of the products of the adsorption of ZrCl4 on Si(111)", "what_changes": "how the surface is ended", "about": "These values are gathered from the members' own records, and the series may have further members that aren't given here. A pair of members is compared in the methods that have both. The methods disagree on it if two put it in opposite orders, each by more than any stated margin, and it's otherwise too close to tell if one is within that margin. Signs are counted likewise. A percentage is null where the mean size is within the margin. Agreement between methods doesn't show that they're right.", "quantities": [{"quantity": "Zr 3d5/2 binding energy from the clean face's vacuum level, in eV", "methods_and_checks": ["Plane-wave PAW DFT in VASP 6.6.1, as the difference of total energies with and without a core hole, corrected on a surface for the hole's periodic images. Each functional takes the same structure, which r²SCAN+rVV10 in our DFT code relaxed, mostly from a learned potential's proposal. Each element's binding energies are tied to one measured line, so the functionals' agreement on their size shows little, and it's their changes between members that test them. The runs have a frozen core, and on our test molecules r²SCAN's 2p shifts of Al, Si, P and S were on average 6 to 7% larger than all-electron PySCF's, by up to 0.6 eV, and some metals' were off by as large a share or more. A small shift whose initial- and final-state parts nearly cancel can be off by a larger one. A member with unlike atoms of an element gives the sort that its note names. Unless the quantity names an element, that atom can be of another element from one member to the next, as the one that binds comes first. Outside metals each face has its own zero, its vacuum level, so a change of binding energy between faces includes that of their potentials, and spectra wouldn't show it as it stands. Members can differ in their site and coverage, and their own records have the known errors."], "members": [{"member": "bare Si(111), with adatoms and rest atoms (2×2)", "note": "3d5/2 of Zr in Cl3Zr, bonded to 3 Cl, and to 2 Si of the surface; its own record has a doubt; its sort is unchecked against measurements. Its energy was slow to settle, probably as electrons drifted into a level that the hole pulls down, so every functional's value may include some or all of that transfer.", "r²SCAN": 185.7, "HSE06": 185.56, "PBEsol": 185.44}, {"member": "Si(111), with one F on each top Si atom", "note": "3d5/2 of Zr in Cl3Zr, bonded to 3 Cl, and to 2 F of the surface; its own record has a doubt; its sort is unchecked against measurements. Its energy was slow to settle, probably as electrons drifted into a level that the hole pulls down, so every functional's value may include some or all of that transfer.", "HSE06": 188.83, "PBEsol": 188.33}, {"member": "Si(111), with one OH on each top Si atom", "note": "3d5/2 of Zr in Cl3Zr, bonded to 3 Cl, and to 3 O of the surface; its own record has a doubt; its sort is unchecked against measurements. Its energy was slow to settle, probably as electrons drifted into a level that the hole pulls down, so every functional's value may include some or all of that transfer. Its values, but for PBEsol's, are from a second start, which stops sooner, with less transfer of electrons, and where a transfer is real the first may be the better.", "HSE06": 187.04, "PBEsol": 186.5}]}, {"quantity": "shift from free ZrCl4's Zr bonded to 4 Cl, in eV", "methods_and_checks": ["Plane-wave PAW DFT in VASP 6.6.1, as the difference of total energies with and without a core hole, corrected on a surface for the hole's periodic images. Each functional takes the same structure, which r²SCAN+rVV10 in our DFT code relaxed, mostly from a learned potential's proposal. Each element's binding energies are tied to one measured line, so the functionals' agreement on their size shows little, and it's their changes between members that test them. The runs have a frozen core, and on our test molecules r²SCAN's 2p shifts of Al, Si, P and S were on average 6 to 7% larger than all-electron PySCF's, by up to 0.6 eV, and some metals' were off by as large a share or more. A small shift whose initial- and final-state parts nearly cancel can be off by a larger one. A member with unlike atoms of an element gives the sort that its note names. Unless the quantity names an element, that atom can be of another element from one member to the next, as the one that binds comes first. Outside metals each face has its own zero, its vacuum level, so a change of binding energy between faces includes that of their potentials, and spectra wouldn't show it as it stands. Members can differ in their site and coverage, and their own records have the known errors."], "members": [{"member": "bare Si(111), with adatoms and rest atoms (2×2)", "note": "3d5/2 of Zr in Cl3Zr, bonded to 3 Cl, and to 2 Si of the surface; counted from free ZrCl4's Zr bonded to 4 Cl; its own record has a doubt; its sort is unchecked against measurements. Its energy was slow to settle, probably as electrons drifted into a level that the hole pulls down, so every functional's value may include some or all of that transfer.", "r²SCAN": -3.65, "HSE06": -3.79, "PBEsol": -3.51}, {"member": "Si(111), with one F on each top Si atom", "note": "3d5/2 of Zr in Cl3Zr, bonded to 3 Cl, and to 2 F of the surface; counted from free ZrCl4's Zr bonded to 4 Cl; its own record has a doubt; its sort is unchecked against measurements. Its energy was slow to settle, probably as electrons drifted into a level that the hole pulls down, so every functional's value may include some or all of that transfer.", "HSE06": -0.53, "PBEsol": -0.62}, {"member": "Si(111), with one OH on each top Si atom", "note": "3d5/2 of Zr in Cl3Zr, bonded to 3 Cl, and to 3 O of the surface; counted from free ZrCl4's Zr bonded to 4 Cl; its own record has a doubt; its sort is unchecked against measurements. Its energy was slow to settle, probably as electrons drifted into a level that the hole pulls down, so every functional's value may include some or all of that transfer. Its values, but for PBEsol's, are from a second start, which stops sooner, with less transfer of electrons, and where a transfer is real the first may be the better.", "HSE06": -2.31, "PBEsol": -2.46}]}, {"quantity": "Cl 2p3/2 binding energy from the clean face's vacuum level, in eV", "methods_and_checks": ["Plane-wave PAW DFT in VASP 6.6.1, as the difference of total energies with and without a core hole, corrected on a surface for the hole's periodic images. Each functional takes the same structure, which r²SCAN+rVV10 in our DFT code relaxed, mostly from a learned potential's proposal. Each element's binding energies are tied to one measured line, so the functionals' agreement on their size shows little, and it's their changes between members that test them. The runs have a frozen core, and on our test molecules r²SCAN's 2p shifts of Al, Si, P and S were on average 6 to 7% larger than all-electron PySCF's, by up to 0.6 eV, and some metals' were off by as large a share or more. A small shift whose initial- and final-state parts nearly cancel can be off by a larger one. A member with unlike atoms of an element gives the sort that its note names. Unless the quantity names an element, that atom can be of another element from one member to the next, as the one that binds comes first. Outside metals each face has its own zero, its vacuum level, so a change of binding energy between faces includes that of their potentials, and spectra wouldn't show it as it stands. Members can differ in their site and coverage, and their own records have the known errors."], "members": [{"member": "bare Si(111), with adatoms and rest atoms (2×2)", "note": "2p3/2 of Cl, bonded to Si of the surface; its sort is unchecked against measurements", "r²SCAN": 203.93, "HSE06": 203.85, "PBEsol": 203.87}, {"member": "Si(111), with one F on each top Si atom", "note": "2p3/2 of Cl, bonded to Si of the surface; its sort is unchecked against measurements", "r²SCAN": 205.41, "HSE06": 205.43, "PBEsol": 205.32}, {"member": "Si(111), with one OH on each top Si atom", "note": "2p3/2 of Cl in Cl3Zr, bonded to Zr; its sort is unchecked against measurements", "r²SCAN": 203.13, "HSE06": 203.15, "PBEsol": 203.16}], "agreement": {"margin": 0.1, "all methods": {"on_each_member's_sign": {"agree": 3, "disagree": 0}, "on_each_pair's_order": {"agree": 3, "disagree": 0}}, "HSE06 against r²SCAN": {"on_each_member's_sign": {"agree": 3, "disagree": 0}, "on_each_pair's_order": {"agree": 3, "disagree": 0}, "mean_difference": -0.0133, "mean_absolute_difference_as_percent_of_the_mean_size": 0.0, "mean_absolute_difference_in_changes_between_members_as_percent_of_their_mean_size": 4.4}, "PBEsol against r²SCAN": {"on_each_member's_sign": {"agree": 3, "disagree": 0}, "on_each_pair's_order": {"agree": 3, "disagree": 0}, "mean_difference": -0.04, "mean_absolute_difference_as_percent_of_the_mean_size": 0.0, "mean_absolute_difference_in_changes_between_members_as_percent_of_their_mean_size": 5.3}}}, {"quantity": "shift from free ZrCl4's Cl bonded to Zr, in eV", "methods_and_checks": ["Plane-wave PAW DFT in VASP 6.6.1, as the difference of total energies with and without a core hole, corrected on a surface for the hole's periodic images. Each functional takes the same structure, which r²SCAN+rVV10 in our DFT code relaxed, mostly from a learned potential's proposal. Each element's binding energies are tied to one measured line, so the functionals' agreement on their size shows little, and it's their changes between members that test them. The runs have a frozen core, and on our test molecules r²SCAN's 2p shifts of Al, Si, P and S were on average 6 to 7% larger than all-electron PySCF's, by up to 0.6 eV, and some metals' were off by as large a share or more. A small shift whose initial- and final-state parts nearly cancel can be off by a larger one. A member with unlike atoms of an element gives the sort that its note names. Unless the quantity names an element, that atom can be of another element from one member to the next, as the one that binds comes first. Outside metals each face has its own zero, its vacuum level, so a change of binding energy between faces includes that of their potentials, and spectra wouldn't show it as it stands. Members can differ in their site and coverage, and their own records have the known errors."], "members": [{"member": "bare Si(111), with adatoms and rest atoms (2×2)", "note": "2p3/2 of Cl, bonded to Si of the surface; counted from free ZrCl4's Cl bonded to Zr; its sort is unchecked against measurements", "r²SCAN": -2.07, "HSE06": -2.18, "PBEsol": -2.14}, {"member": "Si(111), with one F on each top Si atom", "note": "2p3/2 of Cl, bonded to Si of the surface; counted from free ZrCl4's Cl bonded to Zr; its sort is unchecked against measurements", "r²SCAN": -0.59, "HSE06": -0.59, "PBEsol": -0.69}, {"member": "Si(111), with one OH on each top Si atom", "note": "2p3/2 of Cl in Cl3Zr, bonded to Zr; counted from free ZrCl4's Cl bonded to Zr; its sort is unchecked against measurements", "r²SCAN": -2.86, "HSE06": -2.87, "PBEsol": -2.85}], "agreement": {"margin": 0.1, "all methods": {"on_each_member's_sign": {"agree": 3, "disagree": 0}, "on_each_pair's_order": {"agree": 3, "disagree": 0}}, "HSE06 against r²SCAN": {"on_each_member's_sign": {"agree": 3, "disagree": 0}, "on_each_pair's_order": {"agree": 3, "disagree": 0}, "mean_difference": -0.04, "mean_absolute_difference_as_percent_of_the_mean_size": 2.2, "mean_absolute_difference_in_changes_between_members_as_percent_of_their_mean_size": 4.8}, "PBEsol against r²SCAN": {"on_each_member's_sign": {"agree": 3, "disagree": 0}, "on_each_pair's_order": {"agree": 3, "disagree": 0}, "mean_difference": -0.0533, "mean_absolute_difference_as_percent_of_the_mean_size": 3.3, "mean_absolute_difference_in_changes_between_members_as_percent_of_their_mean_size": 4.8}}}, {"quantity": "shift from the substrate's own line, of a surface atom that the species has changed, in eV", "methods_and_checks": ["Plane-wave PAW DFT in VASP 6.6.1, as the difference of total energies with and without a core hole, corrected on a surface for the hole's periodic images. Each functional takes the same structure, which r²SCAN+rVV10 in our DFT code relaxed, mostly from a learned potential's proposal. Each element's binding energies are tied to one measured line, so the functionals' agreement on their size shows little, and it's their changes between members that test them. The runs have a frozen core, and on our test molecules r²SCAN's 2p shifts of Al, Si, P and S were on average 6 to 7% larger than all-electron PySCF's, by up to 0.6 eV, and some metals' were off by as large a share or more. A small shift whose initial- and final-state parts nearly cancel can be off by a larger one. A member with unlike atoms of an element gives the sort that its note names. Unless the quantity names an element, that atom can be of another element from one member to the next, as the one that binds comes first. Outside metals each face has its own zero, its vacuum level, so a change of binding energy between faces includes that of their potentials, and spectra wouldn't show it as it stands. Members can differ in their site and coverage, and their own records have the known errors."], "members": [{"member": "bare Si(111), with adatoms and rest atoms (2×2)", "note": "2p3/2 of surface Si bonded to 3 Si, and to Cl of the species; its sort is unchecked against measurements", "r²SCAN": 0.92, "HSE06": 0.95, "PBEsol": 0.82}, {"member": "Si(111), with one F on each top Si atom", "note": "2p3/2 of surface Si bonded to 3 Si, and to Cl of the species; its sort is unchecked against measurements", "r²SCAN": 0.77, "HSE06": 0.76, "PBEsol": 0.67}], "agreement": {"margin": 0.1, "all methods": {"on_each_member's_sign": {"agree": 2, "disagree": 0}, "on_each_pair's_order": {"agree": 1, "disagree": 0}}, "HSE06 against r²SCAN": {"on_each_member's_sign": {"agree": 2, "disagree": 0}, "on_each_pair's_order": {"agree": 1, "disagree": 0}, "mean_difference": 0.01, "mean_absolute_difference_as_percent_of_the_mean_size": 2.4, "mean_absolute_difference_in_changes_between_members_as_percent_of_their_mean_size": 26.7}, "PBEsol against r²SCAN": {"on_each_member's_sign": {"agree": 2, "disagree": 0}, "on_each_pair's_order": {"agree": 1, "disagree": 0}, "mean_difference": -0.1, "mean_absolute_difference_as_percent_of_the_mean_size": 11.8, "mean_absolute_difference_in_changes_between_members_as_percent_of_their_mean_size": 0.0}}}]}